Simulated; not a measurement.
{"formula": "LaMg3As3", "space_group": "P6_3/mmc", "property": "Seebeck coefficient against doping and temperature", "of": {"carriers": "electrons"}, "method": {"name": "Boltzmann equation at a constant relaxation time, on HSE06's bands with spin–orbit coupling, as our own script fitted them to its levels and r²SCAN's", "program": "The DFT code and BoltzTraP2 26.3.1", "known_error": "In our only tests with gaps over 1 eV in r²SCAN, on three oxides and TiCoSb, whose gaps reach 2.2 eV, it fell short of all 14 measured coefficients, typically by a third. Our checks add no k-points between the lines that a note describes, so a value can occasionally be off by several times what they show, above all where many bands cross near an edge, as in a supercell."}, "notes": ["Each mass is that of one parabolic band with as many electrons and the same conductivity or Seebeck coefficient. Those are of the electrons alone, and count the undoped crystal's own among them.", "The values without an axis are for grains of all orientations side by side.", "While one sign of carrier conducts, the coefficient depends on how the relaxation time changes with energy, and not on its length. The second set of values has scattering in proportion to the density of states, which in doped crystals missed measurements by more, nearly always falling short, and sometimes had the wrong sign.", "The highest power factor is sought among the dopings of 10¹⁷ to 10²¹ per cm³ that give the coefficient the carriers' own sign, and leave the Fermi level within 0.5 eV of the gap.", "Doping only moves the Fermi level in the static crystal's bands, which is crude at 10²¹ per cm³. Phonon drag and polarons are left out, and whether the crystal can be so doped or so heated isn't calculated."], "caution": "The crystal's structure or ground state is in some doubt; see the notes after the results.", "values": {"net_doping_per_cm3": [1e+18, 1e+19, 1e+20, 1e+21], "seebeck_coefficient_microvolt_per_K": {"300 K": [-525, -330, -154, -39], "600 K": [-624, -427, -236, -75], "900 K": [-666, -477, -282, -104]}, "seebeck_coefficient_with_scattering_by_density_of_states_microvolt_per_K": {"300 K": [-468, -273, -104, -33], "600 K": [-568, -371, -186, -63], "900 K": [-621, -431, -240, -89]}, "seebeck_coefficient_by_axis_microvolt_per_K": {"a": {"300 K": [-528, -332, -157, -41], "600 K": [-630, -432, -242, -78], "900 K": [-674, -483, -287, -107]}, "c": {"300 K": [-509, -312, null, null], "600 K": [null, null, null, null], "900 K": [null, null, null, null]}}, "conductivity_over_relaxation_time_1e18_per_ohm_m_s": {"300 K": [0.061, 0.61, 5.9, 51], "600 K": [0.057, 0.57, 5.6, 49], "900 K": [0.054, 0.54, 5.3, 48]}, "conductivity_over_relaxation_time_by_axis_1e18_per_ohm_m_s": {"a": {"300 K": [0.078, 0.78, 7.6, 72], "600 K": [0.075, 0.75, 7.4, 70], "900 K": [0.074, 0.73, 7.2, 69]}, "c": {"300 K": [0.027, 0.27, null, null], "600 K": [null, null, null, null], "900 K": [null, null, null, null]}}, "undoped_seebeck_coefficient_microvolt_per_K": {"600 K": -447, "900 K": -369}, "undoped_seebeck_coefficient_with_scattering_by_density_of_states_microvolt_per_K": {"600 K": -472, "900 K": -384}, "undoped_seebeck_coefficient_by_axis_microvolt_per_K": {"a": {"600 K": -677, "900 K": -481}, "c": {"600 K": null, "900 K": null}}, "undoped_conductivity_over_relaxation_time_1e18_per_ohm_m_s": {"600 K": 9.8e-05, "900 K": 0.0082}, "undoped_conductivity_over_relaxation_time_by_axis_1e18_per_ohm_m_s": {"a": {"600 K": 0.00011, "900 K": 0.01}, "c": {"600 K": 6.7e-05, "900 K": 0.0042}}, "undoped_carriers_of_each_sign_per_cm3": {"600 K": 1200000000000000.0, "900 K": 1.1e+17}, "fermi_level_above_the_conduction_band_bottom_eV": {"300 K": [-0.09, -0.03, 0.05, 0.24], "600 K": [-0.24, -0.12, 0.01, 0.24], "900 K": [-0.42, -0.24, -0.05, 0.23]}, "conductivity_mass_in_electron_masses": {"300 K": [0.46, 0.46, 0.48, 0.56], "600 K": [0.5, 0.5, 0.51, 0.57], "900 K": [0.53, 0.53, 0.53, 0.58]}, "seebeck_mass_in_electron_masses": {"300 K": [1.3, 1.3, 1.4, 1.3], "600 K": [1.4, 1.4, 1.4, 1.3], "900 K": [1.4, 1.4, 1.4, 1.3]}, "highest_power_factor_over_relaxation_time_1e10_W_per_m_K2_s": {"300 K": 15, "600 K": 38, "900 K": 60}, "doping_at_that_power_factor_per_cm3": {"300 K": 2e+20, "600 K": 3e+20, "900 K": 5e+20}, "seebeck_coefficient_at_that_power_factor_microvolt_per_K": {"300 K": -107, "600 K": -147, "900 K": -159}, "gap_of_these_bands_eV": 1.2}, "structure": {"cell": {"a": 4.36, "c": 21.48}, "sites": [["La", "2a", 0, 0, 0], ["Mg", "2c", "1/3", "2/3", 0.25], ["Mg", "4f", "1/3", "2/3", 0.6314], ["As", "2d", "1/3", "2/3", 0.75], ["As", "4f", "1/3", "2/3", 0.083]], "relaxed_in": "r²SCAN+rVV10", "starting_structure": "a calculated one, made by putting other elements into a structure from the Materials Project or the Crystallography Open Database and relaxing it with the learned potential PET-OMat"}, "ground_state": {"method": "r²SCAN+rVV10", "program": "dft", "energy_above_hull_meV_per_atom": 19, "magnetic_order": "none"}, "notes_on_the_results": {"notes": ["The bands are r²SCAN's, corrected by a fit to HSE06's own levels at 34 k-points. Near the edges the fit misses a point that is left out of it by about 8 meV, on average.", "The bands have a gap of 1.20 eV, against a gap of 1.00 eV in r²SCAN with spin–orbit coupling. HSE06 places f bands only roughly, so these results would be unreliable if the narrow f bands of La lay near a band edge, which this calculation doesn't tell.", "The sums count the calculated bands' states within 1.2 eV of the band edges, with BoltzTraP2's limit on the Fermi function's argument (fd._FD_XMAX) set to 60. For the second set, our script finds the mean squared velocity at each energy in bins of 0.005 meV, on up to eight randomly shifted k-meshes.", "BoltzTraP2 interpolated the bands from 319 k-points that symmetry leaves distinct, and misses further points near the edges by about 2 meV. The crystal's lattice planes lie up to 21.5 Å apart, so each k-point near a band edge was put on a line of 16 across the zone, at right angles to those planes. As a check, the sums were repeated with lines of half as many, and with a Fourier series that is smoother from one line to the next, each time with other random shifts. That changes the given tables of Seebeck coefficients and conductivities by 5% or less, with a coefficient's size taken as at least 86 μV/K and at most 500. Any that it changes by over 5%, or doesn't give, is null, as is an axis's coefficient wherever its conductivity is. So is any mass or power factor that rests on one, or itself changes by over 10%, or whose best doping isn't settled.", "The undoped values hang on the gap, and the coefficient above all on the assumption that electrons and holes have the same relaxation time. At 600 K they hold only for a perfect crystal, since a real one's defects can outnumber so few carriers. At 300 K so few carriers cross the gap that they aren't given.", "The remaining notes are on the crystal's structure and ground state.", "At its size, the gap in r²SCAN+rVV10 is typically 20 to 40% too narrow, by our tests, and can be under half the real one."]}, "run_times": {"this_property": ["r²SCAN single point, 2 runs (14 atoms): 10 s (54 k-points) and 17 s (162 k-points) on 4 vCPUs (AMD EPYC).", "r²SCAN single point with band energies, 2 runs (14 atoms, 54 k-points): 12 s (bands at 8 k-points) and 20 s (bands at 33 k-points) on 4 vCPUs (AMD EPYC).", "r²SCAN+SOC single point with band energies, 6 runs (14 atoms, 54 k-points): from 10 s (bands at 8 k-points) to 58 s (bands at 74 k-points) on 16 vCPUs, summing to 3.1 min.", "Gaussian-process model of a hybrid's correction to the bands, 3 runs: 1 s each on 4 vCPUs (AMD EPYC), summing to 3 s.", "HSE06+SOC single point with band energies, 4 runs (14 atoms, 16 k-points, light settings): from 53 s (bands at 6 k-points) to 3.1 min (bands at 9 k-points) on 32 vCPUs, summing to 7.9 min.", "r²SCAN+SOC single point with band energies, 3 runs (14 atoms, 54 k-points): from 39 s (bands at 70 k-points) to 1.7 min (bands at 69 k-points) on 16 vCPUs (Intel Xeon), summing to 3.0 min.", "BoltzTraP2, band interpolation and Boltzmann transport, 3 runs (14 atoms, 12 bands): from 15 s (179 irreducible k-points) to 27 s (319 irreducible k-points) on 4 vCPUs (AMD EPYC), summing to 67 s.", "Together these used 6.0 vCPU-hours."]}}